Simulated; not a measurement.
{"formula": "Cs2CeNp3O12", "space_group": "R-3m", "property": "Mössbauer parameters", "of": {"nucleus": "237Np"}, "method": {"name": "r²SCAN", "program": "dft", "known_error": "In our tests its isomer shifts missed 6 measured ones by 6 mm/s on average, of a range of 92."}, "notes": ["The parameters are for atoms at rest. They are calculated with harder PAW data than usual. Velocities are for the γ ray of 59.54 keV. They are calculated without the U, on the structure and in the magnetic order that r²SCAN+U gave. The coupling is eQVzz, for the ground level's tabulated quadrupole moment Q of +3886 mb (Stone, IAEA, INDC(NDS)-0833, 2021).", "The isomer shift is against NpAl₂, from the density at the nucleus by a straight line that is fitted to the measured shifts of 6 sites. So few sites, of which only one is in a metal, make the known error itself unsure. The one of Np(VI) was missed by 16 mm/s when it was left out of the fit. We haven't compared this nucleus's calculated couplings with measured ones.", "Spin–orbit coupling is left out, which can move the gradients at and beside Ce and Np. In our tests it moved some heavy elements' by next to nothing, and Bi's in Bi₂Se₃ by over half.", "The gradients are those of the magnetic state, whose order, uneven filling of the orbitals or slight distortion can give a site a gradient or an asymmetry that the structure's symmetry forbids.", "The line was fitted to shifts from −57 to +35 mm/s, so one outside that range may be further off.", "The remaining notes are on the crystal's structure and ground state.", "The ground state's moments on neptunium are the spins alone, without the orbital moments that spin–orbit coupling brings. The real moments on neptunium, and their order, may be quite different, or they may vanish.", "In our tests on UO₂, CeO₂ and CeF₃, the gap in r²SCAN+U was about 1 to 3 eV too narrow (against the measured gaps in Chen and Kaltsoyannis, J. Phys. Chem. C 126, 11426, 2022; Lukens et al., Chemical Science, 2023; and Itoh et al., Journal of Luminescence, 2009).", "With spin–orbit coupling a gap in r²SCAN+U is usually too narrow, so it needn't be nearer the real one than the gap without.", "r²SCAN+U can choose the wrong magnetic order, or give one to a crystal that really has none."], "caution": "The crystal's structure or ground state is in some doubt; see the notes after the results.", "values": {"sites": {"Np": {"isomer_shift_mm_per_s": -62, "quadrupole_coupling_mm_per_s": null}}}, "structure": {"cell": {"a": 7.929, "c": 19.057}, "sites": [["Cs", "6c", 0, 0, 0.3799], ["Ce", "3a", 0, 0, 0], ["Np", "9d", 0.5, 0, 0.5], ["O", "18h", 0.1269, 0.8731, 0.1843], ["O", "18h", 0.136, 0.864, 0.935]], "relaxed_in": "r²SCAN+U (U = 1 eV on Ce and 1 eV on Np)", "starting_structure": "a calculated one from the Alexandria database"}, "ground_state": {"method": "r²SCAN+U", "program": "dft", "energy_above_hull_meV_per_atom": 10, "magnetic_order": "ferrimagnetic", "kind_of_order_is_decided_in_this_method": false}, "notes_on_the_results": {"notes": ["At Np the calculation gives a quadrupole coupling eQVzz of +31.19 to +32.16 mm/s, from Vzz = +15.9 to +16.4 towards a neighbouring O and η = 0.72, with Vzz in 10²¹ V/m².", "No quadrupole coupling is given as a value, since the f shell may be partly filled, and this calculation can't be relied on for which of its orbitals are filled.", "No hyperfine field is given, since at Np it usually comes mostly from the 5f electrons' orbital moment, which needs spin–orbit coupling.", "The remaining notes are on the crystal's structure and ground state.", "The magnetic order is undecided, since the lowest states are too close to rank with confidence.", "The electrons with a U may settle in several states, and this is the lowest that a search found in this cell."]}, "run_times": {"this_property": ["r²SCAN single point (18 atoms, 3×3×3 k-mesh, spin-polarised): 69 s on 4 vCPUs (Intel Xeon).", "r²SCAN single point (18 atoms, 5×5×5 k-mesh, spin-polarised): 54 s on 16 vCPUs (Intel Xeon).", "r²SCAN single point with electric field gradients (18 atoms, 5×5×5 k-mesh, spin-polarised, 800 eV cutoff): 4.8 min on 16 vCPUs (Intel Xeon).", "Together these used 96 vCPU-minutes."]}}